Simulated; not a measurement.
{"formula": "Ti2TaB4", "space_group": "Immm", "property": "Bader charges", "method": {"name": "r²SCAN, with Bader's analysis of the density", "program": "our DFT code", "known_error": "In our tests on over 100 crystals, our DFT code's and VASP's mean charges of an element differed by 0.01 e in the median, and by about 0.3 e at most, in perchlorates, where our DFT code's match a calculation with all the electrons."}, "notes": ["Sites are numbered by element in the order of the structure's list, and are given only where an element's atoms differ by 0.05 e or more.", "A Bader charge is not an oxidation state: in a salt it's usually smaller, and in an alloy it also counts how the atoms share the space.", "Our own script averages the atoms' charges, and gives any maximum of the density on a bond between two like atoms of a non-metal or metalloid to those atoms.", "Electrons between the atoms, as in an electride, count as an atom's unless the density has a maximum there.", "The values leave out spin–orbit coupling."], "structure": {"cell": {"a": 3.055, "b": 3.275, "c": 13.801}, "sites": [["Ti", "4i", 0, 0, 0.1864], ["Ta", "2b", 0, 0.5, 0.5], ["B", "4i", 0, 0, 0.3661], ["B", "4j", 0.5, 0, 0.4336]], "relaxed_in": "r²SCAN", "starting_structure": "a calculated one from the Open Quantum Materials Database"}, "values": {"mean_charges_e": {"Ti": 1.29, "Ta": 1.56, "B": -1.03}, "charges_of_unlike_sites_e": {"B1": -1.15, "B2": -0.92}, "mean_basin_volumes_Å3": {"Ti": 9.7, "Ta": 11.4, "B": 9.6}}, "ground_state": {"method": "r²SCAN", "program": "our DFT code", "energy_above_hull_meV_per_atom": 50, "magnetic_order": "none"}, "run_times": {"this_property": ["Our DFT code, r²SCAN single point with Bader charges (7 atoms, 1,280 k-points): 22 s on 4 vCPUs (AMD EPYC)."]}}